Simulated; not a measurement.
{"material": "amorphous SiO₂/largely crystalline HfO₂ with an oxide layer of Ti, at 3.6×10¹⁴ cations/cm²", "family": "thinner and thicker dipole layers between amorphous silica and largely crystalline hafnia", "design": {"dopant": "Ti", "codopant": null, "share": 50, "cations": 4}, "added_cations_1e14_per_cm2": {"Ti": 3.63}, "method": "Learned potentials made this structure. NEP89 quenched the two films, and PET-MAD relaxed them, and then, with every mass set to 25 u, melted the middle of the stack at 5000 K, held it at 3200 K for 4.5 ps, cooled it to 1400 K in 9 ps and then to 100 K, and relaxed it. r²SCAN at 500 eV (PAW, Γ point, dipole correction) then relaxed it for up to 12 steps, towards 0.12 eV/Å. Atoms tagged 0 stayed where the potentials put them, and those tagged 2 moved as one body. The undoped stacks' and crystalline oxides' values were calculated beforehand in the DFT code, with the same PAW files. A threshold shift is the vacuum step of a blank, which is the same stack with a layer of HfO₂, less this stack's. The blank's layer has as many cations as this one. What HSE06 adds to the blank is taken from a blank with eight. No cell was tested for whether bonds still join the silica to the hafnia.", "check_against_measurements": "At this dose the method failed its check. With La, Al and Y, mean shifts from the blank were 0.165 V off, where predicting no shift gives 0.166, though the three came out in the measured order. From the stack with no layer, which wasn't the check's zero, they were 0.05 V off. The measured values were interpolated or scaled from other doses, and the other elements and quantities are unchecked at this one. Measured with Ti alone, in other stacks: about +0.25 V for 1 nm of its oxide (Maeng et al., Applied Physics Letters 96, 082905, 2010).", "limits": "There is no silicon channel, gate metal or fixed charge, and the layer was put at the interface by hand. The potentials have no explicit long-range electrostatics. PET-MAD's energies favour large dipoles more than r²SCAN's do, so it probably exaggerates differences between layers. The slab's free faces can set its gap. The melt's height is fixed by an assumed volume for each oxide, which the added thickness mostly repeats.", "note": "This is one small glass. Its step scatters from glass to glass by 0.6 to 1.2 V, depending on the layer, so only the mean of many is a prediction. A state's shares are as the DFT code divides it among the atoms, and another division would give other shares.", "zero_of_the_shifts": "The blank only adds HfO₂ to HfO₂, which should shift nothing, yet its vacuum step lies 0.21 ± 0.05 V from that of the stack with no layer, for an unknown cause. So the zero of these shifts is unsure by about that much, and those from the blank were mostly more negative than the measured ones. This layer's mean shift is negative from the blank and positive from the stack with no layer, so the calculation doesn't show which way it moves a threshold.", "threshold_shift_of_all_cells_V": {"mean": -0.083, "standard_error": 0.065, "cells": 126, "mean_from_the_stack_with_no_layer": 0.122}, "r2SCAN": {"vacuum_step_hafnia_less_silica_eV": -1.763, "slab_gap_eV": 3.64, "highest_filled_state_shares": {"Si": 0.0, "O": 0.95, "Hf": 0.05, "Ti": 0.0}, "lowest_empty_state_shares": {"Si": 0.01, "O": 0.23, "Hf": 0.05, "Ti": 0.71}, "threshold_shift_V": -0.644, "largest_force_left_eV_per_angstrom": 0.107, "dopants": {"Ti": {"effective_coordination_number": 4.33, "oxygen_bond_angstrom": 1.861, "share_of_its_oxygens_on_Si": 0.38, "share_of_its_oxygens_on_Hf": 0.62}}, "Si_O_Si_bridges": 43, "oxygens_on_one_Si": 10, "O_O_bonds": 0}, "structure_from_the_learned_potentials": {"cell_angstrom": [10.5, 10.5, 28.0], "elements": "Si O O O O O Si O O O O O Si Si O Si O O O Si O O O Si O Si Si Si O O Si Si O Si Si Si O O O Si Si O Si O O Si O O O O O Si O Si O O O O Si O Si O Si O O O O O O O O O O O O O O O Hf Hf O O O O O Hf Hf Hf Hf O O O O O O O Hf O Hf Hf O Hf O Hf Hf O O O O O Hf O O O O O O Hf O O O Hf O O Hf Hf O Hf O O Hf O Hf Hf O Hf O O O O O O Hf Hf O Ti O Ti O Ti O O Ti O O O", "tags": "110111110011111110000100100001110110001000001000001010101010001011100111111222121221212111212211212222212221112112122112121111122212212211122211111111111111", "positions_angstrom": [[0.571, 0.953, 11.554], [1.414, 7.589, 12.333], [5.498, 1.942, 7.914], [6.23, 5.699, 11.766], [8.902, 5.309, 11.94], [3.564, 7.672, 10.081], [2.414, 6.728, 9.516], [8.697, 1.32, 14.955], [8.62, 5.064, 6.815], [3.021, 6.167, 8.121], [4.474, 1.507, 12.677], [10.474, 5.615, 16.759], [4.742, 8.594, 10.642], [10.083, 6.799, 15.667], [10.355, 1.518, 12.89], [8.075, 8.812, 12.942], [7.037, 8.719, 14.209], [2.45, 4.68, 5.912], [6.457, 4.384, 8.144], [3.416, 8.642, 6.376], [3.221, 0.674, 7.554], [7.938, 5.934, 9.557], [1.993, 8.897, 7.172], [6.089, 3.212, 7.092], [9.627, 8.612, 13.433], [8.752, 9.887, 7.437], [2.376, 6.126, 6.606], [6.188, 8.374, 7.927], [5.011, 3.895, 6.089], [3.987, 1.869, 10.032], [1.988, 6.085, 12.193], [3.691, 1.018, 11.375], [9.232, 0.253, 6.137], [7.729, 6.168, 11.183], [0.612, 8.915, 12.814], [0.744, 7.982, 7.698], [3.233, 3.182, 7.907], [9.786, 8.64, 7.609], [1.052, 7.567, 9.221], [7.53, 5.58, 7.931], [8.826, 3.444, 6.716], [0.48, 1.343, 7.755], [0.002, 1.269, 6.195], [3.533, 9.895, 5.345], [2.015, 5.633, 10.626], [3.462, 3.5, 6.308], [7.404, 2.807, 6.245], [4.726, 8.61, 7.309], [8.807, 0.345, 8.756], [3.287, 2.171, 5.401], [5.128, 7.998, 12.1], [3.953, 1.818, 8.456], [9.571, 3.619, 13.942], [2.821, 0.724, 5.948], [0.927, 5.144, 12.975], [9.991, 2.781, 5.788], [3.544, 5.942, 12.657], [9.069, 2.975, 8.258], [5.092, 6.47, 12.68], [6.768, 6.92, 7.509], [9.789, 1.638, 8.815], [0.836, 6.633, 6.768], [9.813, 5.052, 13.256], [7.237, 9.408, 7.263], [2.132, 1.262, 11.63], [10.371, 1.744, 10.307], [9.379, 6.161, 14.378], [3.229, 7.18, 5.695], [1.272, 0.677, 5.434], [7.878, 7.718, 11.723], [4.122, 10.035, 10.935], [5.962, 8.575, 9.545], [1.534, 3.931, 18.295], [9.201, 5.381, 19.011], [6.139, 1.81, 15.288], [10.087, 5.354, 22.605], [2.03, 5.359, 22.645], [7.598, 3.611, 20.837], [2.254, 2.104, 17.172], [0.882, 0.104, 22.225], [6.4, 4.075, 17.118], [10.124, 3.603, 20.648], [2.031, 8.853, 22.645], [1.643, 6.677, 18.38], [4.831, 5.365, 22.586], [10.005, 0.123, 18.508], [3.462, 8.858, 21.11], [10.068, 3.556, 18.529], [2.029, 5.316, 16.986], [3.583, 8.839, 18.908], [4.833, 1.865, 22.588], [0.662, 9.284, 17.602], [10.124, 7.105, 20.649], [4.873, 7.11, 20.628], [8.83, 1.966, 19.023], [3.649, 1.884, 18.92], [8.715, 5.361, 21.133], [0.799, 1.636, 18.456], [8.714, 1.861, 21.132], [0.882, 7.106, 22.227], [7.6, 7.113, 20.837], [6.123, 0.113, 22.22], [4.832, 8.863, 22.584], [1.867, 9.49, 15.83], [0.883, 3.605, 22.227], [2.344, 0.105, 20.827], [4.872, 3.608, 20.632], [6.082, 1.63, 18.176], [5.858, 9.758, 16.572], [4.224, 5.336, 19.006], [6.124, 3.612, 22.22], [7.157, 2.606, 12.776], [8.37, 0.091, 17.242], [7.272, 5.363, 22.649], [3.252, 0.306, 16.939], [2.346, 3.608, 20.83], [10.087, 8.862, 22.604], [7.483, 8.765, 17.429], [5.468, 6.598, 14.28], [2.034, 1.855, 22.644], [6.122, 8.766, 18.863], [6.124, 7.113, 22.217], [1.364, 3.5, 15.746], [8.942, 8.754, 19.015], [4.676, 7.246, 18.455], [5.227, 5.179, 15.851], [9.33, 2.98, 16.679], [3.463, 1.858, 21.113], [7.274, 1.864, 22.655], [7.596, 0.115, 20.838], [4.998, 3.432, 18.504], [7.272, 8.864, 22.65], [3.462, 5.36, 21.112], [4.756, 0.01, 18.315], [2.343, 7.108, 20.825], [8.714, 8.864, 21.131], [0.998, 1.002, 15.841], [1.004, 7.552, 15.509], [3.764, 3.714, 16.876], [4.871, 0.111, 20.631], [10.092, 1.855, 22.601], [10.122, 0.102, 20.646], [10.256, 7.102, 18.481], [7.523, 1.912, 16.707], [1.445, 9.715, 13.919], [5.46, 8.416, 15.23], [3.762, 6.342, 16.631], [5.61, 2.486, 13.717], [3.757, 8.798, 15.2], [8.501, 1.457, 13.185], [4.964, 4.076, 14.258], [0.386, 9.844, 11.479], [10.436, 2.473, 15.174], [7.966, 10.37, 12.449], [9.045, 7.593, 16.676], [6.089, 7.183, 16.761]]}, "structure_after_r2SCAN": {"cell_angstrom": [10.5, 10.5, 28.0], "elements": "Si O O O O O Si O O O O O Si Si O Si O O O Si O O O Si O Si Si Si O O Si Si O Si Si Si O O O Si Si O Si O O Si O O O O O Si O Si O O O O Si O Si O Si O O O O O O O O O O O O O O O Hf Hf O O O O O Hf Hf Hf Hf O O O O O O O Hf O Hf Hf O Hf O Hf Hf O O O O O Hf O O O O O O Hf O O O Hf O O Hf Hf O Hf O O Hf O Hf Hf O Hf O O O O O O Hf Hf O Ti O Ti O Ti O O Ti O O O", "tags": "110111110011111110000100100001110110001000001000001010101010001011100111111222121221212111212211212222212221112112122112121111122212212211122211111111111111", "positions_angstrom": [[0.686, 0.796, 11.446], [1.549, 7.356, 12.185], [5.498, 1.942, 7.914], [6.36, 5.499, 11.604], [9.033, 5.016, 11.763], [3.593, 7.6, 10.098], [2.423, 6.698, 9.506], [8.877, 1.02, 14.776], [8.62, 5.064, 6.815], [3.021, 6.167, 8.121], [4.506, 1.358, 12.673], [10.818, 5.32, 16.427], [4.799, 8.487, 10.643], [10.354, 6.521, 15.394], [10.534, 1.216, 12.866], [8.306, 8.591, 12.842], [7.33, 8.465, 14.144], [2.45, 4.68, 5.912], [6.457, 4.384, 8.144], [3.416, 8.642, 6.376], [3.221, 0.674, 7.554], [8.066, 5.873, 9.479], [1.993, 8.897, 7.172], [6.089, 3.212, 7.092], [9.87, 8.469, 13.29], [8.752, 9.887, 7.437], [2.376, 6.126, 6.606], [6.188, 8.374, 7.927], [5.011, 3.895, 6.089], [4.11, 1.784, 10.025], [2.13, 5.853, 12.072], [3.765, 0.915, 11.339], [9.232, 0.253, 6.137], [7.876, 5.963, 11.096], [0.835, 8.738, 12.623], [0.744, 7.982, 7.698], [3.233, 3.182, 7.907], [9.786, 8.64, 7.609], [1.066, 7.542, 9.221], [7.53, 5.58, 7.931], [8.826, 3.444, 6.716], [0.48, 1.343, 7.755], [0.002, 1.269, 6.195], [3.533, 9.895, 5.345], [2.112, 5.473, 10.499], [3.462, 3.5, 6.308], [7.404, 2.807, 6.245], [4.726, 8.61, 7.309], [8.807, 0.345, 8.756], [3.287, 2.171, 5.401], [5.256, 7.806, 12.044], [3.953, 1.818, 8.456], [9.723, 3.344, 13.76], [2.821, 0.724, 5.948], [1.089, 4.867, 12.818], [9.991, 2.781, 5.788], [3.688, 5.717, 12.544], [9.069, 2.975, 8.258], [5.237, 6.244, 12.54], [6.768, 6.92, 7.509], [9.789, 1.638, 8.815], [0.836, 6.633, 6.768], [9.968, 4.765, 13.063], [7.237, 9.408, 7.263], [2.207, 1.226, 11.5], [10.372, 1.662, 10.322], [9.566, 5.926, 14.135], [3.229, 7.18, 5.695], [1.272, 0.677, 5.434], [8.072, 7.477, 11.674], [4.186, 9.918, 10.97], [6.004, 8.531, 9.544], [1.813, 3.548, 18.026], [9.515, 4.994, 18.739], [6.345, 1.504, 15.134], [10.385, 4.957, 22.348], [2.328, 4.962, 22.387], [7.896, 3.214, 20.579], [2.5, 1.747, 16.935], [1.18, -0.293, 21.968], [6.707, 3.704, 16.928], [10.422, 3.206, 20.39], [2.329, 8.456, 22.387], [1.932, 6.282, 18.131], [5.129, 4.968, 22.329], [10.279, -0.265, 18.237], [3.76, 8.461, 20.853], [10.358, 3.154, 18.296], [2.335, 4.94, 16.736], [3.866, 8.459, 18.653], [5.131, 1.468, 22.331], [0.952, 8.907, 17.371], [10.422, 6.708, 20.391], [5.17, 6.713, 20.37], [9.091, 1.58, 18.756], [3.909, 1.511, 18.668], [9.013, 4.964, 20.875], [1.07, 1.268, 18.249], [9.012, 1.464, 20.875], [1.18, 6.709, 21.97], [7.898, 6.716, 20.58], [6.42, -0.284, 21.962], [5.129, 8.466, 22.327], [2.118, 9.192, 15.575], [1.181, 3.208, 21.97], [2.642, -0.292, 20.569], [5.169, 3.212, 20.374], [6.341, 1.248, 17.964], [6.059, 9.383, 16.395], [4.495, 4.952, 18.744], [6.422, 3.215, 21.962], [7.305, 2.341, 12.584], [8.617, -0.277, 16.999], [7.569, 4.966, 22.392], [3.493, -0.04, 16.693], [2.644, 3.212, 20.572], [10.385, 8.465, 22.347], [7.756, 8.399, 17.189], [5.715, 6.322, 14.108], [2.331, 1.458, 22.387], [6.426, 8.37, 18.65], [6.422, 6.716, 21.959], [1.634, 3.122, 15.47], [9.231, 8.378, 18.762], [4.971, 6.882, 18.22], [5.549, 4.873, 15.68], [9.603, 2.665, 16.45], [3.761, 1.461, 20.855], [7.572, 1.468, 22.397], [7.894, -0.282, 20.581], [5.263, 3.05, 18.256], [7.569, 8.467, 22.393], [3.76, 4.963, 20.855], [5.009, -0.351, 18.073], [2.641, 6.711, 20.568], [9.012, 8.467, 20.873], [1.17, 0.653, 15.667], [1.23, 7.324, 15.183], [4.052, 3.369, 16.622], [5.168, -0.286, 20.374], [10.389, 1.458, 22.343], [10.42, -0.295, 20.388], [10.552, 6.723, 18.219], [7.796, 1.59, 16.524], [1.757, 9.527, 13.662], [5.679, 8.104, 15.024], [4.041, 6.014, 16.392], [5.806, 2.226, 13.594], [3.986, 8.487, 14.946], [8.636, 1.2, 13.024], [5.261, 3.86, 14.049], [0.593, 9.683, 11.294], [10.679, 2.136, 14.917], [8.11, 10.117, 12.291], [9.32, 7.246, 16.446], [6.381, 6.805, 16.545]]}, "run_times": ["melt and quench of 2 cells with the learned potential PET-MAD, 64 runs (156 atoms): 2,020 to 5,730 s each on 4 vCPUs (AMD EPYC, Intel Xeon).", "r²SCAN relaxation, 128 runs (156 atoms): 102 to 724 s each on 16 vCPUs (AMD EPYC, Intel Xeon).", "HSE06 single point, 4 runs (156 atoms): 364 to 575 s each on 16 vCPUs (AMD EPYC)."]}